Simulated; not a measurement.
{"property": "adsorption energy", "adsorbate": "N2O", "adsorbate_name": "nitrous oxide", "adsorbate_formula": "N2O", "surface": "bare monoclinic HfO₂(-111)", "series": ["Adsorption of oxidants on bare monoclinic HfO₂(-111), changing the oxidant", "Adsorption of N2O on bare oxides, changing the oxide", "Adsorption of N2O on monoclinic HfO₂(-111), changing how the surface is ended"], "definition": "The energy of the slab with one adsorbate, less those of the relaxed clean slab and the free adsorbate, so that a negative one means binding. It has no zero-point, thermal or spin–orbit term.", "method": "Plane-wave PAW DFT, with a dipole correction and Gaussian smearing of 0.01 eV, extrapolated to none. r²SCAN+rVV10 relaxed the slabs at a cutoff of 570 eV with the Γ point. rev-vdW-DF2, RPBE-D3, HSE06-D3 and ωB97M-V are self-consistent single points on those structures, at 510 eV (570 for ωB97M-V). D3 is the dftd3 library's, with zero damping for RPBE and Becke–Johnson damping for HSE06. The free adsorbate is in a box, at Γ. The DFT code's cutoffs are the middle of a smooth edge, and its single points have its search for lower electronic states. The slab's runs have no spin, and that with the adsorbate was tested for a magnetic state.", "slab": "The slab was cut from the bulk crystal, with 3 trilayers, of which the lowest is held. Its back is bare and relaxed. Its cell has 72 O and 36 Hf, and one adsorbate on one side, which is 0.76 per nm².", "search": "The learned potential PET-MAD with D3 proposed poses from 80 starts and 24 further moves. DFT took a few steps in 10 trials, and went on to relax 5. The search was for the whole molecule, and didn't look for its reactions, whose products may lie much lower. Starts were put in contact, so a barrier may lie between the gas and a structure here.", "known_errors": "Against 25 measured energies of small molecules on bare MgO, TiO₂ and ZnO, r²SCAN+rVV10 passed our check. It missed them by 0.12 eV on average (20% of their mean), always binding too strongly, and changes between like cases by 0.08 eV (23%). The other methods' errors in the energies were 9% in rev-vdW-DF2, 17% in RPBE-D3, 24% in HSE06-D3 and 19% in ωB97M-V. In 76 adsorptions of molecules on silicon and, less often, its oxide and nitride, mostly weak ones, the mean differences from our values corrected to CCSD(T) were 8% (0.05 eV) for r²SCAN+rVV10, 10% for rev-vdW-DF2, 12% for ωB97M-V, 15% for RPBE-D3 and 17% for HSE06-D3. In 70 random cases, two searches that were at least as thorough as this one differed by over 0.05 eV in five (by up to 1.2 eV, or about 50%), and in a sixth only one of them found a minimum with the molecule whole. So a lower structure is missed in a few per cent or more. In 25 cases, 1.3 to 2 times the area moved the energy by 0.02 eV on average (1%), and 0.19 at most. In 27 cases on nine crystalline faces, a slab half as thick again moved it by 0.01 eV on average (1%) and 0.08 at most, but on rutile TiO₂(110) the thickness moved it by up to 0.3 eV (12%).", "adsorption_energy_eV": {"r²SCAN+rVV10": -0.57, "rev-vdW-DF2": -0.42, "RPBE-D3": -0.31, "HSE06-D3": -0.52, "ωB97M-V": -0.64}, "agreement": "The 5 functionals agree on the sign. They span 0.33 eV, or 58% of r²SCAN+rVV10's value.", "log10_of_the_desorption_rate_per_s": {"about": "Only an estimate, which takes the binding energy for the barrier. Its prefactor of 1e16 per second is assumed, and could be off by two or three powers of ten. Each 0.1 eV of error in the energy is about another, and r²SCAN+rVV10 mostly binds too strongly, so the true rate is probably higher, and may lie outside the range. A reaction may come first.", "150 °C": {"r²SCAN+rVV10": 9, "range_over_the_functionals": [8, 12]}, "300 °C": {"r²SCAN+rVV10": 11, "range_over_the_functionals": [10, 13]}}, "in_r²SCAN+rVV10": {"geometry": {"about": "A bond here is a distance within 0.4 Å of the sum of two covalent radii, or 0.3 Å with H.", "binding": "Its O is bonded to 1 Hf of the surface.", "bonds_to_the_surface": {"adsorbate O (which had bonds to 1 N) to surface Hf (which had bonds to 6 O)": {"ang": [2.49], "bond_index_ICOBI": [0.18]}}, "height_of_its_lowest_O_over_the_outermost_O_ang": 1.3, "its_most_changed_bonds_free_and_adsorbed_ang": {"N–O": [[1.179, 1.192]], "N–N": [[1.126, 1.117]]}, "largest_move_in_the_slab_but_for_H_ang": {"O": 0.08}, "shortest_distance_to_its_periodic_images_ang": 10.3}, "parts_of_the_energy_eV": {"straining_the_slab": 0.04, "straining_the_adsorbate": 0.01, "joining_the_two_in_those_shapes": -0.62}, "rVV10's_term_within_the_whole_eV": -0.17, "bader_charges_e": {"net_on_the_adsorbate's_atoms": 0.0, "at_its_closest_bonds_before_and_after": {"adsorbate O (which had bonds to 1 N)": [-0.36, -0.45], "surface Hf (which had bonds to 6 O)": [2.69, 2.71]}}, "dipole_of_the_free_adsorbate_debye": 0.12, "shift_of_the_vacuum_level_on_adsorption_eV": -0.24, "vibrations": {"about": "Harmonic and unscaled. The slab is fixed. Modes against the surface are rough, and those under 100 cm⁻¹ aren't listed.", "free_per_cm": [2343, 1338, 617, 616], "adsorbed_per_cm": [2369, 1305, 596, 577, 189, 119], "change_of_zero_point_energy_on_adsorption_eV": 0.03}, "other_relaxed_structures": [{"binding": "1 of its N is bonded to 1 Hf of the surface.", "closest_bonds": ["adsorbate N (which had bonds to 1 N) to surface Hf (which had bonds to 6 O), 2.53 Å"], "energy_from_the_same_zero_eV": -0.55}], "structure": {"about": "In Å, from the slab's nearest atom, with z along the outward normal.", "cell_ang": [[11.87, 0.0, 0.0], [-4.945, 11.033, 0.0], [0.0, 0.0, 26.0]], "adsorbate": ["N 0.34 2.18 3.61", "N 0.43 1.23 3.02", "O 0.54 0.20 2.42"], "nearest_atoms_of_the_slab": ["Hf 0.00 0.00 0.00", "O -0.61 2.09 0.58", "O 2.02 0.58 -0.09", "O -1.20 -1.56 0.67", "O 1.24 -1.74 0.19", "O 2.11 3.03 1.12", "Hf 0.61 3.94 0.20", "Hf 3.14 -1.21 -0.34", "O -2.03 0.46 -0.80", "Hf -0.05 -3.42 0.21"]}}, "orbital_levels_from_the_vacuum_eV": {"about": "A thin slab's edges differ from a thick crystal's, and may be those of either face. An empty level within 1.2 eV of the vacuum is left out.", "r²SCAN+rVV10": {"clean_slab_over_the_whole_zone": {"highest_filled": -6.84, "lowest_empty": -2.36}, "free_adsorbate": {"highest_filled": -8.64, "lowest_empty": -1.22}, "clean_slab_on_the_mesh": {"highest_filled": -6.86, "lowest_empty": -2.3}, "with_the_adsorbate_on_the_mesh": {"highest_filled": -6.62, "lowest_empty": -2.14, "shares_of_those_on_the_adsorbate": [0.0, 0.74]}}, "HSE06": {"clean_slab_over_the_whole_zone": {"highest_filled": -7.52, "lowest_empty": -1.91}, "free_adsorbate": {"highest_filled": -9.42}, "with_the_adsorbate_on_the_mesh": {"highest_filled": -7.28, "lowest_empty": -1.66, "shares_of_those_on_the_adsorbate": [0.0, 0.42]}}}, "runs_below": "They are those on the slab with its adsorbate, and any that ran out of memory. The references' had like inputs, and are left out with their warnings. The first steps were stopped after six on purpose, which the DFT code can call a failure.", "run_times": ["search for poses with the learned potential PET-MAD-S 1.6.0 and D3 (111 atoms): 1,027 s on 16 vCPUs (AMD EPYC).", "r²SCAN+rVV10 first steps from several poses in the DFT code, 3 runs (111 atoms): 349 to 630 s each on 8 vCPUs (AMD EPYC).", "r²SCAN+rVV10 relaxation, 5 runs (111 atoms): 130 to 527 s each on 8 vCPUs (AMD EPYC).", "r²SCAN+rVV10 forces at displaced structures, for vibrations, in the DFT code (111 atoms): 609 s on 8 vCPUs (AMD EPYC).", "r²SCAN+rVV10 single point, 3 runs (111 atoms): 324 to 545 s each on 8 vCPUs (AMD EPYC).", "rev-vdW-DF2 and RPBE single points (111 atoms): 62 s on 8 vCPUs (AMD EPYC).", "HSE06 single point (111 atoms): 14 s on one H200.", "ωB97M-V single point (111 atoms): 30 s on one H200."]}